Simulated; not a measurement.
{"series": "CH3NC(CH3)N*, on the clean faces of conductors", "what_changes": "the face", "about": "These values are gathered from the members' own records, and the series may have further members that aren't given here. A pair of members is compared in the methods that have both. The methods disagree on it if two put it in opposite orders, each by more than any stated margin, and it's otherwise too close to tell if one is within that margin. Signs are counted likewise. A percentage is null where the mean size is within the margin. Agreement between methods doesn't show that they're right.", "quantities": [{"quantity": "the energy of 3 CH4(g) + 2 NH3(g) → CH3NC(CH3)N* + 6 H2(g), in eV", "methods_and_checks": ["Plane-wave PAW DFT. rev-vdW-DF2 made the structures and vibrations, from starts that learned potentials proposed, and r²SCAN+rVV10, optB88-vdW and RPBE are single points on those structures. optB88-vdW is close kin to rev-vdW-DF2, so their agreement shows little, and RPBE has no dispersion, so it binds large fragments too weakly. A star marks what is adsorbed. Each fragment is alone in its cell on a clean face, where a film that grows is crowded and rough. Energies are electronic, with no zero-point energy unless they say so. Against 9 binding energies of H, O and small molecules on Ru, Rh and Ir, derived from measurements, the mean absolute error was 0.33 eV (29% of the mean size) in rev-vdW-DF2, 0.49 (43%) in r²SCAN+rVV10, 0.33 (29%) in optB88-vdW and 0.29 (25%) in RPBE. In rev-vdW-DF2, all of them were too strong. RPBE's error is mostly that of NH₃ and two alkanes, which it binds too weakly or not at all. In rev-vdW-DF2, 7 differences between them of over 0.2 eV (0.61 on average) were 25% off, and 100% had the right sign. So rev-vdW-DF2 missed our pass mark (0.2 eV and 25%, with differences under 50% off and 85% right in sign). Trends between faces are barely tested. No measured case had a halogen, a precursor or a large ligand, or was on Mo or a compound."], "members": [{"member": "CsCl-type RuSi(110)", "rev-vdW-DF2": 3.03, "r²SCAN+rVV10": 3.48, "optB88-vdW": 2.96, "RPBE": 4.85}, {"member": "Cu(111)", "rev-vdW-DF2": 3.57, "r²SCAN+rVV10": 3.77, "optB88-vdW": 3.44, "RPBE": 5.22}, {"member": "NiAl(100)", "rev-vdW-DF2": 0.92, "r²SCAN+rVV10": 1.27, "optB88-vdW": 0.7, "RPBE": 2.48}, {"member": "NiSi(010)", "rev-vdW-DF2": 1.93, "r²SCAN+rVV10": 2.22, "optB88-vdW": 1.8, "RPBE": 3.55}, {"member": "RuAl(100)", "note": "It had the program's warning on its electronic state: density in vacuum.", "rev-vdW-DF2": 1.82, "r²SCAN+rVV10": 2.4, "optB88-vdW": 1.59, "RPBE": 3.26}, {"member": "ScSi(010)", "rev-vdW-DF2": 1.65, "r²SCAN+rVV10": 2.11, "optB88-vdW": 1.4, "RPBE": 2.93}], "agreement": {"margin": 0.05, "all methods but RPBE": {"on_each_member's_sign": {"agree": 6, "disagree": 0}, "on_each_pair's_order": {"agree": 14, "disagree": 1}}, "all methods": {"on_each_member's_sign": {"agree": 6, "disagree": 0}, "on_each_pair's_order": {"agree": 14, "disagree": 1}}, "r²SCAN+rVV10 against rev-vdW-DF2": {"on_each_member's_sign": {"agree": 6, "disagree": 0}, "on_each_pair's_order": {"agree": 14, "disagree": 1}, "mean_difference": 0.388, "mean_absolute_difference_as_percent_of_the_mean_size": 18.0, "mean_absolute_difference_in_changes_between_members_as_percent_of_their_mean_size": 14.3}, "optB88-vdW against rev-vdW-DF2": {"on_each_member's_sign": {"agree": 6, "disagree": 0}, "on_each_pair's_order": {"agree": 15, "disagree": 0}, "mean_difference": -0.172, "mean_absolute_difference_as_percent_of_the_mean_size": 8.0, "mean_absolute_difference_in_changes_between_members_as_percent_of_their_mean_size": 7.4}, "RPBE against rev-vdW-DF2": {"on_each_member's_sign": {"agree": 6, "disagree": 0}, "on_each_pair's_order": {"agree": 15, "disagree": 0}, "mean_difference": 1.56, "mean_absolute_difference_as_percent_of_the_mean_size": 72.5, "mean_absolute_difference_in_changes_between_members_as_percent_of_their_mean_size": 19.4}}}]}